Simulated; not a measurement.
{"formula": "Y3CoCu", "space_group": "C2/m", "property": "Bader charges", "method": {"name": "r²SCAN, with Bader's analysis of the density", "program": "our DFT code", "known_error": "In our tests on over 100 crystals, our DFT code's and VASP's mean charges of an element differed by 0.01 e in the median, and by about 0.3 e at most, in perchlorates, where our DFT code's match a calculation with all the electrons."}, "notes": ["Sites are numbered by element in the order of the structure's list, and are given only where an element's atoms differ by 0.05 e or more.", "A Bader charge is not an oxidation state: in a salt it's usually smaller, and in an alloy it also counts how the atoms share the space.", "Our own script averages the atoms' charges, and gives any maximum of the density on a bond between two like atoms of a non-metal or metalloid to those atoms.", "The remaining notes are on the crystal's structure and ground state.", "r²SCAN puts the magnetic metals Cr, Fe and Co too low in energy beside many of their compounds, so one that has been made can seem unstable, most of all where that element is among its competing phases.", "r²SCAN can give a metal moments that are too large, or that the real one lacks, and can choose the wrong order."], "caution": "Some of these results are doubtful; see the notes after them.", "values": {"mean_charges_e": null}, "structure": {"cell": {"a": 10.538, "b": 6.329, "c": 7.663, "beta": 111.27}, "sites": [["Y", "4i", 0.0048, 0, 0.2376], ["Y", "4i", 0.3084, 0, 0.6606], ["Y", "4i", 0.309, 0, 0.1504], ["Co", "4g", 0, 0.3272, 0], ["Cu", "4h", 0, 0.3081, 0.5]], "relaxed_in": "r²SCAN", "starting_structure": "a calculated one from the Alexandria database"}, "ground_state": {"method": "r²SCAN", "program": "our DFT code", "energy_above_hull_meV_per_atom": 84, "magnetic_order": "antiferromagnetic"}, "notes_on_the_results": {"notes": ["A run for this analysis departs from the ground state's: a moment differs by 1.05 μB. So one of the two isn't converged, or they are in different states. For that reason its figures, which follow, don't count as the crystal's values.", "Bader charges, in e, as each element's mean: Y +1.24, Co −2.02 and Cu −1.70.", "Where an element's atoms differ, their charges by site are: Y1 +0.94, Y2 +1.38 and Y3 +1.40.", "The atoms' regions have mean volumes, in Å³, of: Y 20.7, Co 28.4 and Cu 28.5."]}, "run_times": {"this_property": ["Our DFT code, r²SCAN single point with Bader charges, 2 runs (20 atoms, 192 k-points, spin-polarised): 3.5 to 4.4 min each on 16 vCPUs (AMD EPYC)."]}}